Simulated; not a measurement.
{"formula": "Mg2CoIrAs2", "space_group": "Ibam", "property": "relaxed structure and formation energy", "method": {"name": "r²SCAN", "program": "dft", "known_error": "On magnetic metals in our tests, it missed measured formation enthalpies by 0.08 eV per atom and volumes by 2% on average. Its competing phases and elements may have used any of our builds. Put on one zero, their energies agreed within 0.13 meV per atom in nine of ten, but about one magnetic run in fifty ended in another state."}, "notes": ["A learned potential took the relaxation's first steps, and DFT finished it. No distortion of lower symmetry was looked for, except any that an order of spins or orbitals brings, so the crystal may be unstable against one.", "The values with spin–orbit coupling rest on a further run, with no atom moved and the spins started along c. All the others leave it out.", "The hull is built from a list of measured and predicted phases of these elements, in the same method. Most of those were relaxed by a learned potential and then loosely by DFT, which in a few left the potential's cell as it was.", "In our tests the cohesive energies of 22 transition metals missed by 0.4 eV per atom on average, and a compound carries its elements' errors in proportion.", "The states at the Fermi level are averaged over about 0.1 eV.", "Our list of phases has no other structure of this formula, so none was compared.", "r²SCAN puts the magnetic metals Cr, Fe and Co too low in energy beside many of their compounds, so one that has been made can seem unstable, most of all where that element is among its competing phases. In our tests, the formation energies of CoSb, Co₂P, Zr₂Co, HfCo₂, FeGe, FeSi and Cr₃Si lay about 0.1 to 0.2 eV per atom above measured ones, but those of Pt's alloys with Cr or Fe (CrPt₃, FePt, FePt₃ and Fe₃Pt) lay about as far below.", "r²SCAN can give a metal moments that are too large, or that the real one lacks, and can choose the wrong order."], "caution": "Some of these results are doubtful; see the notes after them.", "structure": {"cell": {"a": 5.77, "b": 11.93, "c": 5.694}, "sites": [["Mg", "8j", 0.2445, 0.345, 0], ["Co", "4a", 0, 0, 0.25], ["Ir", "4b", 0.5, 0, 0.25], ["As", "8j", 0.2235, 0.12, 0]], "relaxed_in": "r²SCAN", "before_relaxation": {"source": "a calculated one from the Alexandria database", "space_group": "Ibam", "cell": {"a": 5.718, "b": 12.187, "c": 5.741}, "sites": [["Mg", "8j", 0.2398, 0.3427, 0], ["Co", "4a", 0, 0, 0.25], ["Ir", "4b", 0.5, 0, 0.25], ["As", "8j", 0.2233, 0.1199, 0]]}}, "values": {"formation_energy_eV_per_atom": -0.414, "energy_above_hull_meV_per_atom": 131, "cohesive_energy_eV_per_atom": 3.92, "band_gap_eV": 0.0, "states_at_fermi_level_per_eV_per_atom": 0.32, "unenhanced_sommerfeld_coefficient_mJ_per_K2_per_mol_of_atoms": 0.75, "density_g_per_cm3": 7.62, "volume_Å3_per_atom": 16.33, "magnetic_order": "antiferromagnetic", "kind_of_order_is_decided_in_this_method": false, "net_moment_μB_per_formula_unit": 0.0, "formation_energy_with_spin_orbit_eV_per_atom": -0.407, "band_gap_with_spin_orbit_eV": 0.0, "states_at_fermi_level_with_spin_orbit_per_eV_per_atom": 0.32, "dimensions_of_bonding": 3, "is_polar": false, "nearest_neighbours_Å": {"Co–As": 2.4, "Ir–As": 2.57, "Mg–As": 2.69}, "neighbours": {"Mg": "5 As at 2.69 to 3.03 Å, 2 Ir at 2.73 Å and 2 Co at 2.76 Å [1 more As at 3.29 Å]", "Co": "4 As at 2.40 Å, 4 Mg at 2.76 Å, 2 Co at 2.85 Å and 2 Ir at 2.89 Å [CoAs₄ tetrahedron, angles 107 to 115°]", "Ir": "4 As at 2.57 Å, 4 Mg at 2.73 Å, 2 Ir at 2.85 Å and 2 Co at 2.89 Å [IrAs₄ tetrahedron, angles 103 to 113°]", "As": "2 Co at 2.40 Å, 2 Ir at 2.57 Å and 5 Mg at 2.69 to 3.03 Å"}, "shortest_distances_of_other_pairs_Å": {"Mg–Mg": 3.64}, "lowest_mixture_of_other_formulas": [{"formula": "Mg3As2", "space_group": "Ia-3", "share_of_atoms": 0.5, "formation_energy_eV_per_atom": -0.794, "structure_is_from": "the Materials Project"}, {"formula": "IrAs2", "space_group": "P2_1/c", "share_of_atoms": 0.2, "formation_energy_eV_per_atom": -0.555, "structure_is_from": "the Materials Project"}, {"formula": "Co", "share_of_atoms": 0.167}, {"formula": "MgIr3", "space_group": "Imm2", "share_of_atoms": 0.133, "formation_energy_eV_per_atom": -0.28, "structure_is_by_analogy": true}], "energy_above_that_mixture_meV_per_atom": 131}, "notes_on_the_results": {"notes": ["Through its 5 As, Mg shares edges with 8 Mg, 2 Co and 2 Ir, and corners with 4 Mg (Mg–As–Mg 162 to 163°), 6 Co and 6 Ir. Through its 4 As, Co shares edges with 4 Mg, 2 Co and 2 Ir, and corners with 12 Mg and 4 Ir. Through its 4 As, Ir shares edges with 4 Mg, 2 Co and 2 Ir, and corners with 12 Mg and 4 Co.", "The formation energy is relative to hcp Mg, ferromagnetic fcc Co (lower in r²SCAN than its usual form), fcc Ir and black As (not its usual form).", "The magnetic order is undecided, since the lowest states are too close to rank with confidence."]}, "run_times": {"relaxation_and_ground_state": ["The learned potential PET-OMat, first guess at the structure, which DFT may not use (12 atoms): 11 s on 4 vCPUs (AMD EPYC).", "r²SCAN single point, 2 runs (12 atoms): 13 s (48 k-points, spin-polarised) and 15 s (245 k-points, light settings) on 4 vCPUs (AMD EPYC).", "r²SCAN single point, 14 runs (spin-polarised): from 10 s (12 atoms, 256 k-points, light settings) to 62 s (48 atoms, 64 k-points, light settings) on 16 vCPUs (AMD EPYC), summing to 7.0 min.", "r²SCAN relaxation, 2 runs (spin-polarised): 20 s (12 atoms, 200 k-points, 6 steps) and 71 s (24 atoms, 120 k-points, 7 steps) on 16 vCPUs (AMD EPYC).", "r²SCAN single point with band energies (24 atoms, 288 k-points, bands at 107 k-points, spin-polarised): 74 s on 16 vCPUs (AMD EPYC).", "r²SCAN single point with density of states (24 atoms, 75 k-points, 600-point k-mesh for the density of states, spin-polarised): 56 s on 16 vCPUs (AMD EPYC).", "r²SCAN+SOC single point with density of states (24 atoms, 75 k-points, 600-point k-mesh for the density of states): 3.1 min on 16 vCPUs (AMD EPYC).", "Together these used 3.7 vCPU-hours."]}}